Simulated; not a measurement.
{"molecule": "Au(CO)", "what": "How carbonylgold ionises, takes up an electron and breaks into ions, in the gas", "formula": "CAuO", "ligands": {"CO": "carbonyl"}, "about": "Each species is calculated as one molecule in vacuum, in its lowest form found. Molecules are chosen to fill series, and some have never been made.", "series": ["The ions of M(CO), in the gas", "The ions of AuL (L neutral), in the gas", "Ions by the loss of CO from M(CO), in the gas", "Ions by the loss of L from AuL (L neutral), in the gas"], "method": {"program": "PySCF 2.15.1, with density fitting. Our own code converges most of its orbitals, by direct minimisation, moves the atoms, and does some of its sums in a faster order.", "structures": "Relaxed in ωB97X-D3(BJ) and def2-TZVP (def2-SVP on C and H past 12 atoms), with core potentials beyond Kr, and with diffuse s and p functions for an anion. Differences of its forces gave the harmonic vibrations. Hirshfeld's charges and spins rest on spherical, spin-restricted Hartree–Fock atoms in their ground configurations, with fractional fillings.", "search": "A neutral's shapes, conformers and spins were searched with the learned potential OrbMol-v2, and then with DFT. Each ion was relaxed in its likely spins, first in def2-SVP, from the neutral's structure, from forms that the potential proposed and, with up to 8 atoms, from stretched and bent ones. It's the lowest form that any start reached, even if its bonds changed. Other isomers weren't searched for, and may lie lower.", "energies": "Differences of single points on those structures, with all electrons and scalar relativity (X2C), in x2c-TZVPPall with diffuse s, p and d functions (on H, x2c-TZVPall with a diffuse s). Each electronic state is the lowest found in ωB97X-D3(BJ), and the other methods start from it. Open shells are unrestricted, and so is a singlet where that was found to lower it. The main method is ωB97M-V, whose VV10 term is added after convergence, and B2GP-PLYP is a double hybrid. Each species has the spin that is lowest in ωB97M-V, unless all three other functionals put another lower. PBE0, and r²SCAN more so, tend to spread a hole or an extra electron too widely, which makes such ions too stable. An anion counts only if it holds its electron, in ωB97M-V and at its own structure, since the energy of one that doesn't depends on the basis.", "CCSD(T)": "On BHandHLYP's determinant of the same state, in x2c-QZVPPall with diffuse s to f functions (on H, x2c-TZVPPall with diffuse s and p). The empty orbitals are cut to the natural ones with fillings over about 10⁻⁴, and MP2 adds the rest. The valence is correlated, with the outer core of groups 1 to 12 and the filled d shell of groups 13 and 14. It isn't extrapolated to a complete basis.", "shared_terms": "Every method's value includes the same spin–orbit shift, from two-component X2C with Boettger's screening, in a split-valence basis, with 30% exact and 70% non-collinear Slater exchange, whose spin part is scaled where a transition metal's spin would otherwise change. In tests that scaling itself lowered a state by up to 0.14 eV (2% of an ionisation energy), and which states had it isn't recorded. The shift can also miss much of a degenerate level's lowering, which matters most in small radicals of heavy metals. Adiabatic values and thresholds are for 0 K, with the same unscaled zero-point energies. Vertical ones have none. An affinity is positive where the anion lies below the neutral.", "neutrals_whose_search_was_refined_in_PBE0-D3(BJ)_in_dft": ["CO"]}, "checks_against_measurements": ["On 24 measured vertical ionisation energies of transition metals' compounds (d⁰ and d¹⁰ halides and oxides, metallocenes and two carbonyls), ωB97M-V is off by a mean of 0.22 eV (2.3%), which passes the limit of 5% that was set beforehand, as do its trends. It had no case like this one, so this counts as unchecked.", "On 23 measured adiabatic ionisation energies of transition metals' compounds (small oxides, carbonyls, Cp compounds and three monofluorides), ωB97M-V is off by a mean of 0.22 eV (2.9%), which passes the limit of 5% that was set beforehand, as do its trends. It had no case like this one, so this counts as unchecked.", "On 36 measured adiabatic electron affinities of transition metals' compounds (mostly oxides and carbonyls, with only two halides), ωB97M-V is off by a mean of 0.20 eV (9.8%), which passes the limit of 12% that was set beforehand, as do its trends. It had no case like this one, so this counts as unchecked.", "On 14 measured vertical detachment energies (two thirds of them of metal halides' closed-shell anions), ωB97M-V is off by a mean of 0.13 eV (2.7%), but that is too few to judge. It gave no value for 1 more. Its mean signed error is -2.0%, and its largest is 0.22 eV. Its differences between related molecules are 17% off, and 5 of the 5 that are clearly not zero have the right sign. The other methods' mean errors are PBE0-D3(BJ) 11.1% on 14, r²SCAN-D4 15.0% on 14, B2GP-PLYP-D3(BJ) 5.4% on 14, CCSD(T) 1.2% on 14.", "On 16 measured thresholds of dissociative ionisation (of halomethanes, three hydrides and three carbonyls), ωB97M-V is off by a mean of 0.25 eV (2.1%), which passes the limit of 3% that was set beforehand, as do its trends. It had no case like this one, so this counts as unchecked.", "Vertical affinities and the other thresholds have no check of their own."], "check_of_the_search": "120 of these molecules, of up to 25 atoms, were drawn at random and calculated again from other starts, with twice the search. Of 63 main-group ones, 59 kept their ionisation energies and adiabatic affinity within 0.05 eV (about 0.5% of an ionisation energy), and in 1 a value changed by over 0.2 eV or only one search found the ion. Of 57 with a transition metal, 54 kept their ionisation energies and adiabatic affinity within 0.05 eV (about 0.5% of an ionisation energy), and in none a value changed by over 0.2 eV or only one search found the ion.", "check_in_a_second_code": "Psi4 1.11 repeated ωB97M-V's single points for 56 small molecules drawn at random, from its own first guess and with no search for the electronic state. Of 99 adiabatic ionisation energies and affinities, 88 agree within 0.02 eV (about 0.2% of an ionisation energy, or 1% of an affinity), and 9 differ by over 0.1 eV. In 8 of those Psi4's total energies are the higher, as they would be if it stopped in a higher state. The median difference is 0.3 meV. ", "doubts": ["Some of these results are doubtful; see the notes after them."], "ionisation": {"vertical_ionisation_energy": {"eV": {"ωB97M-V": 7.68, "PBE0-D3(BJ)": 8.05, "r²SCAN-D4": 8.36, "B2GP-PLYP-D3(BJ)": 7.97, "CCSD(T)": 7.9}, "agreement": "They agree on its sign, and span 0.68 eV (9% of ωB97M-V's).", "of_which_eV": {"spin–orbit": 0.03}}, "adiabatic_ionisation_energy": {"eV": {"ωB97M-V": 7.33, "PBE0-D3(BJ)": 7.63, "r²SCAN-D4": 7.9, "B2GP-PLYP-D3(BJ)": 7.57, "CCSD(T)": 7.53}, "agreement": "They agree on its sign, and span 0.57 eV (8% of ωB97M-V's).", "of_which_eV": {"zero-point": 0.04, "spin–orbit": 0.0}}, "the_ion's_relaxation_from_the_neutral's_structure_in_ωB97M-V_eV": -0.36, "the_orbital_that_is_emptied_in_ωB97M-V": {"percent_on": {"Au 6s": 64, "C 2s": 12, "C 2p": 8, "O 2p": 5, "beyond the free atoms' filled and partly filled shells": 10}, "rms_radius_Å": 1.9, "without_that_electron_it_is_a": "singlet"}}, "attachment": {"vertical_electron_affinity": {"eV": {"ωB97M-V": 1.15, "PBE0-D3(BJ)": 1.33, "r²SCAN-D4": 1.45, "B2GP-PLYP-D3(BJ)": 1.41, "CCSD(T)": 1.45}, "agreement": "They agree on its sign, and span 0.30 eV (26% of ωB97M-V's).", "of_which_eV": {"spin–orbit": 0.03}}, "adiabatic_electron_affinity": {"eV": {"ωB97M-V": 1.53, "PBE0-D3(BJ)": 1.52, "r²SCAN-D4": 1.5, "B2GP-PLYP-D3(BJ)": 1.68, "CCSD(T)": 1.82}, "agreement": "They agree on its sign, and span 0.32 eV (21% of ωB97M-V's).", "of_which_eV": {"zero-point": 0.02, "spin–orbit": -0.03}}, "anion's_vertical_detachment_energy": {"eV": {"ωB97M-V": 1.89, "PBE0-D3(BJ)": 2.14, "r²SCAN-D4": 2.38, "B2GP-PLYP-D3(BJ)": 2.19, "CCSD(T)": 2.29}, "agreement": "They agree on its sign, and span 0.49 eV (26% of ωB97M-V's).", "of_which_eV": {"spin–orbit": 0.03}}, "the_ion's_relaxation_from_the_neutral's_structure_in_ωB97M-V_eV": -0.42, "the_extra_electron's_orbital_in_the_relaxed_anion_in_ωB97M-V": {"percent_on": {"Au 6s": 88, "C 2p": 5}, "rms_radius_Å": 2.0, "without_that_electron_it_is_a": "doublet"}}, "breaking": {"a_threshold_is": "The least energy that an electron has to bring, for two parts at rest in their lowest forms. An ion can appear later than that, since no barrier or rate of breaking is calculated, and attachment happens only at the molecule's resonances, which aren't calculated either. A negative threshold means that the step gives out energy. To break a bond into neutrals or an ion pair, an electron usually has to excite the molecule first, which can take several eV more than the energy given. Only the breaks that are listed were calculated, and another, such as one within a ligand or the loss of H2 or HX, may need less.", "breaks": [{"parts": [{"species": "Au", "name": "gold atom", "spins": {"Au": "doublet", "Au⁺": "singlet", "Au⁻": "singlet"}, "in_ωB97M-V_eV": {"adiabatic ionisation energy": 8.91, "adiabatic electron affinity": 1.87}}, {"species": "CO", "name": "carbon monoxide", "spins": {"CO": "singlet", "CO⁺": "doublet"}, "in_ωB97M-V_eV": {"adiabatic ionisation energy": 14.21}, "notes": ["No form of CO⁻ was found that holds its electron and lies less than 1 eV above CO, in ωB97X-D3(BJ) and without zero-point energy."]}], "thresholds": [{"bond dissociation energy at 0 K": "Au(CO) → Au + CO", "eV": {"ωB97M-V": 0.44, "PBE0-D3(BJ)": 0.76, "r²SCAN-D4": 1.09, "B2GP-PLYP-D3(BJ)": 0.63, "CCSD(T)": 0.54}, "agreement": "They agree on its sign, and span 0.65 eV (148% of ωB97M-V's).", "of_which_eV": {"zero-point": -0.02, "spin–orbit": 0.09}}, {"dissociative ionisation": "e⁻ + Au(CO) → Au⁺ + CO + 2 e⁻", "eV": {"ωB97M-V": 9.35, "PBE0-D3(BJ)": 10.04, "r²SCAN-D4": 10.69, "B2GP-PLYP-D3(BJ)": 9.87, "CCSD(T)": 9.7}, "agreement": "They agree on its sign, and span 1.34 eV (14% of ωB97M-V's).", "of_which_eV": {"zero-point": -0.02, "spin–orbit": 0.11}, "dissociation_energy_of_Au(CO)⁺_into_these_in_ωB97M-V_eV": 2.02}, {"dissociative ionisation": "e⁻ + Au(CO) → Au + CO⁺ + 2 e⁻", "eV": {"ωB97M-V": 14.65, "PBE0-D3(BJ)": 14.73, "r²SCAN-D4": 14.93, "B2GP-PLYP-D3(BJ)": 14.66, "CCSD(T)": 14.54}, "agreement": "They agree on its sign, and span 0.39 eV (3% of ωB97M-V's).", "of_which_eV": {"zero-point": -0.02, "spin–orbit": 0.09}, "dissociation_energy_of_Au(CO)⁺_into_these_in_ωB97M-V_eV": 7.33}, {"dissociative attachment": "e⁻ + Au(CO) → Au⁻ + CO", "eV": {"ωB97M-V": -1.43, "PBE0-D3(BJ)": -1.3, "r²SCAN-D4": -1.17, "B2GP-PLYP-D3(BJ)": -1.51, "CCSD(T)": -1.74}, "agreement": "They agree on its sign, and span 0.57 eV (40% of ωB97M-V's).", "of_which_eV": {"zero-point": -0.02, "spin–orbit": 0.06}, "dissociation_energy_of_Au(CO)⁻_into_these_in_ωB97M-V_eV": 0.1}, {"ion pair": "e⁻ + Au(CO) → Au⁻ + CO⁺ + e⁻", "eV": {"ωB97M-V": 12.78, "PBE0-D3(BJ)": 12.68, "r²SCAN-D4": 12.66, "B2GP-PLYP-D3(BJ)": 12.52, "CCSD(T)": 12.26}, "agreement": "They agree on its sign, and span 0.52 eV (4% of ωB97M-V's).", "of_which_eV": {"zero-point": -0.02, "spin–orbit": 0.06}}]}], "notes": ["In ωB97M-V the lowest dissociative ionisation here is e⁻ + Au(CO) → Au⁺ + CO + 2 e⁻, at 9.35 eV. It's the lowest in the other methods too."]}, "structures": [{"species": "Au(CO)", "spin": "doublet", "⟨S²⟩_in_ωB97M-V": 0.75, "starts_relaxed": {"by the learned potential": 8, "by DFT": 5}, "in_ωB97X-D3(BJ)": {"parts": [{"part": "Au", "count": 1, "Hirshfeld_charge_e": 0.01, "Hirshfeld_spin": 0.79}, {"part": "CO", "count": 1, "distances_Å": {"Au–C": 2.064}, "Hirshfeld_charge_e": -0.01, "Hirshfeld_spin": 0.21}], "zero_point_energy_eV": 0.164, "harmonic_wavenumbers_cm⁻¹": "193 306 2139", "atoms_Å": "Au 0.000 0.000 0.000; C -1.176 1.226 1.173; O -2.249 1.510 1.400"}}, {"species": "Au(CO)⁺", "spin": "singlet", "spins_relaxed": ["singlet", "triplet"], "starts_relaxed": {"by the learned potential": 18, "by DFT": 6}, "in_ωB97X-D3(BJ)": {"parts": [{"part": "Au", "count": 1, "Hirshfeld_charge_e": 0.72}, {"part": "CO", "count": 1, "distances_Å": {"Au–C": 1.971}, "Hirshfeld_charge_e": 0.28}], "zero_point_energy_eV": 0.207, "harmonic_wavenumbers_cm⁻¹": "305 307 368 2353", "atoms_Å": "Au 0.000 0.000 0.000; C -1.555 0.903 0.807; O -2.435 1.413 1.261"}}, {"species": "Au(CO)⁻", "spin": "singlet", "spins_relaxed": ["singlet", "triplet"], "starts_relaxed": {"by the learned potential": 28, "by DFT": 9}, "in_ωB97X-D3(BJ)": {"parts": [{"part": "Au", "count": 1, "Hirshfeld_charge_e": -0.79}, {"part": "CO", "count": 1, "distances_Å": {"Au–C": 2.827}, "Hirshfeld_charge_e": -0.21}], "zero_point_energy_eV": 0.147, "harmonic_wavenumbers_cm⁻¹": "47 226 2105", "atoms_Å": "Au 0.000 0.000 0.000; C -1.258 1.851 1.727; O -2.386 1.766 1.597"}}], "notes_on_the_results": {"doubts": ["ωB97M-V is 0.52 eV from CCSD(T) for e⁻ + Au(CO) → Au⁻ + CO⁺ + e⁻ (and over 0.35 eV for the anion's vertical detachment energy and 1 more threshold), so the main value is unsure."]}, "run_times": ["search over shapes, conformers and spins, with the learned potential OrbMol-v2 (3 atoms): 11 s on 4 vCPUs (AMD EPYC).", "ωB97X-D3(BJ) relaxations of a neutral species, with its vibrations, and its single points in four functionals and with spin–orbit coupling, and its ions at that structure, its Hartree–Fock orbitals and its dipole in small fields, in PySCF, 3 runs (1 to 3 atoms): 21 to 266 s each on 4 vCPUs (AMD EPYC).", "CCSD(T) in a quadruple-zeta basis, in PySCF, 6 runs (3 atoms): 65 to 357 s each on 8 vCPUs (AMD EPYC, Intel Xeon).", "search over the ions' shapes, conformers and spins, with the learned potential OrbMol-v2 (3 atoms): 22 s on 4 vCPUs (AMD EPYC).", "ωB97X-D3(BJ) relaxations of a cation, with its vibrations, and its single points in four functionals and with spin–orbit coupling, in PySCF, 3 runs (1 to 3 atoms): 26 to 98 s each on 4 vCPUs (AMD EPYC).", "ωB97X-D3(BJ) relaxations of an anion, with its vibrations, and its single points in four functionals and with spin–orbit coupling, in PySCF, 2 runs (1 to 3 atoms): 75 to 365 s each on 4 vCPUs (AMD EPYC).", "CCSD(T) in a quadruple-zeta basis, in PySCF, 5 runs (1 to 2 atoms): 7 to 85 s each on 4 vCPUs (AMD EPYC).", "ωB97X-D3(BJ) relaxations of an anion, in PySCF (2 atoms): 14 s on 4 vCPUs (AMD EPYC)."]}